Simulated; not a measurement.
{"formula": "AgZn3GaS5", "space_group": "P1", "property": "point defect", "of": {"defect": "N on S's site", "site": ["S", "1a", 0.1356, 0.5154, 0.6051]}, "method": {"name": "r²SCAN supercell at one k-point, searched from several starting structures in PBEsol, corrected for its size, and set against HSE06's band edges", "program": "VASP 6.6.1, with our DFT code for the band edges and the permittivity, and pydefect 0.10.1 for the correction", "known_error": "Twenty-four acceptors' levels were 0.26 eV from measured ones on average, and mostly too deep, and localised holes were up to 0.8 eV too deep; formation energies were 0.5 eV off for Schottky and Frenkel pairs, nearly all in halides, and a like calculation of neutral oxygen vacancies was 0.8 eV off."}, "notes": ["N₂ is taken as no richer than at 1000 K and 1 bar, and all else is at 0 K.", "The remaining notes are on the crystal's structure and ground state.", "r²SCAN puts Cu's and Ag's filled d levels too high, so such a compound's gap is typically 0.6 to 1.1 eV too narrow, and can close."], "caution": "Some of these results are doubtful; see the notes after them.", "values": {"host_band_gap_eV": 2.85, "stable_charges": [0, -1], "further_charges_may_be_stable": true, "transition_levels": [{"charges": "0/-1", "above_valence_band_eV": 0.38, "below_conduction_band_eV": 2.48, "kind": "hole localised at the defect"}], "formation_energy_with_fermi_level_at_valence_band_top_eV": {"+1": 3.97, "0": 3.34, "-1": 3.72}, "formation_energy_with_fermi_level_in_mid_gap_eV": 2.29, "growth_for_these_energies": {"favours_the_defect": "most", "chemical_potentials_from_elements_at_0_K_eV": {"N": -1.03, "S": -0.8}, "in_equilibrium_with": ["the phases into which the crystal would decompose, in its place", "elemental Ag", "N₂ gas at 1000 K and 1 bar", "solid ZnS from the Materials Project", "solid AgGaS₂ from the Materials Project", "solid ZnGa₂S₄ from the Materials Project"]}, "unpaired_electrons": {"0": 1, "-1": 0}, "capture_of_a_carrier": {"charge_before": 0, "captures": "electron", "zero_phonon_line_eV": 2.48, "relaxation_energy_eV": 0.23, "mean_phonon_energy_meV": 32, "huang_rhys_factor": 7.1, "classical_barrier_to_nonradiative_capture_eV": 5.63, "emission_peak_if_radiative_eV": 2.25, "emission_width_at_300_K_eV": 0.27}}, "structure": {"cell": {"a": 6.339, "b": 6.667, "c": 10.193, "alpha": 70.97, "beta": 90, "gamma": 89.96}, "sites": [["Ag", "1a", 0, 0, 0], ["Ag", "1a", 0.4981, 0.1329, 0.4015], ["Zn", "1a", 0.0056, 0.7866, 0.407], ["Zn", "1a", 0.0064, 0.4077, 0.1982], ["Zn", "1a", 0.497, 0.3434, 0.9973], ["Zn", "1a", 0.5087, 0.9243, 0.8072], ["Zn", "1a", 0.512, 0.5241, 0.6027], ["Zn", "1a", 1.0029, 0.596, 0.8029], ["Ga", "1a", 0.0052, 0.1915, 0.6002], ["Ga", "1a", 0.5057, 0.7268, 0.2027], ["S", "1a", 0.1007, 0.1283, 0.4016], ["S", "1a", 0.1356, 0.5154, 0.6051], ["S", "1a", 0.1349, 0.3567, 1.0011], ["S", "1a", 0.1393, 0.9303, 0.784], ["S", "1a", 0.1457, 0.7206, 0.2161], ["S", "1a", 0.6025, 0.9985, 0.0085], ["S", "1a", 0.6338, 0.6, 0.7976], ["S", "1a", 0.6369, 0.7737, 0.4], ["S", "1a", 0.6377, 0.4181, 0.1877], ["S", "1a", 0.6456, 0.1926, 0.6179]], "relaxed_in": "r²SCAN", "starting_structure": "a calculated one from the Materials Project"}, "ground_state": {"method": "r²SCAN", "program": "our DFT code", "energy_above_hull_meV_per_atom": 13, "magnetic_order": "none"}, "notes_on_the_results": {"notes": ["Charges from +1 to −1 were calculated, in a supercell of 80 atoms whose images lie 12.0 Å apart. There, at one mean-value k-point, away from Γ, VASP relaxed twelve defect structures with PBEsol, and then, with r²SCAN, the best at each charge that the defect held. A relaxation stops, often at its first step in the second functional, once it is predicted to gain under 4 meV more in the first or 8 meV in the second, and that gain is counted. One that runs out of steps may have up to 50 meV left. The size correction (after Kumagai and Oba) uses a static permittivity of 8.5 to 8.9 by axis. Of three sites it is on the one that is lowest at a charge of −1, by 0.31 and 0.34 eV in PBEsol. Its other charges were started only there, and on another site its levels may differ. Of the ten sites that S has, only three were calculated.", "Aligned by the mean electrostatic potential, HSE06's valence-band top lies 0.48 eV below r²SCAN's, and its conduction-band bottom 0.21 eV above r²SCAN's, whose gap is 2.17 eV with the supercell's settings. Unless it is said below, a deep level stays put while those edges move, so its depth changes by that edge's shift.", "At the level (0/−1) the hole is localised on and around one Ag (one with 4 S neighbours). Its energy is taken from the orbital that it empties, in the distorted cell with that orbital filled, since r²SCAN would spread it out, and moves with the valence-band top from r²SCAN to HSE06. It isn't known whether the defect can turn positive, since no starting structure put a second hole into the first one's distortion.", "At a charge of −1, it has 1 Ga at 1.93 Å and 3 Zn at 2.00 Å, where S had 1 Ga at 2.33 Å and 3 Zn at 2.38 to 2.40 Å. At a charge of 0 the defect has the localised hole. 37% of its orbital is on one Ag, with 34% in all on two S nearby. The Ag's 4 bonds to S, of 2.54 Å, change by between −0.07 and +0.01 Å.", "At a charge of +1 it or the atoms near it can rearrange, but the best such structure that was found misses being stable by 0.63 eV where it comes nearest: it has 1 S at 1.84 Å, 1 Ga at 1.97 Å and 2 Zn at 2.08 Å, where S had 1 Ga at 2.33 Å and 3 Zn at 2.38 to 2.40 Å (of which 1 Zn is now 4.02 Å away), and lies 1.0 Å off the site, and one S atom has moved 1.1 Å towards the defect's site.", "These energies put the crystal 13 meV per atom above its competing phases of other formulas, which is within the functional's error, so it is taken as level with them, which narrows the chemical potentials' range or fixes them.", "At a charge of 0 the defect can capture an electron from the conduction-band bottom, which frees 2.48 eV. The atoms then move, by 1.6 amu^½ Å in mass-weighted distance, and give 0.23 eV to phonons, so the emission peaks at 2.25 eV. Of that relaxation, 0.09 eV is the correction for the cell's size, mostly for the ions' polarisation beyond it. The motion and its forces are only those within the cell. By the forces that set off that motion, the phonons' mean energy is 32 meV, and so the Huang–Rhys factor is 7.1. That makes the band 0.20 eV wide at half its height in the cold, and 0.27 eV at 300 K. The two states' parabolas cross 5.6 eV up, which is the classical barrier to capture without light. Any error in HSE06's gap passes into these energies. Stiff modes rule the phonons' mean energy, so the Huang–Rhys factor is a lower bound. In our tests in GaN, this method's emission peaks were 0.15 to 0.9 eV too low.", "Only the nearest neighbours are listed, so longer bonds may be left out. HSE06 often makes so wide a gap too narrow, by a few tenths of an eV or, in the widest, by over 2 eV, so levels may lie further from one edge or both than is given, and one just inside the true gap may be missed. The edges' error also passes into the formation energies of charged states, and of those with a shallow or localised carrier."]}, "run_times": {"this_property": ["Our DFT code, r²SCAN single point (20 atoms, 24 k-points): 15 s on 4 vCPUs (AMD EPYC 9R45).", "Our DFT code, HSE06 single point (20 atoms, 24 k-points): 3.4 min on 16 vCPUs (AMD EPYC).", "Our DFT code, r²SCAN single point with band energies (20 atoms, 75 k-points, bands at 4 k-points): 51 s on 4 vCPUs (AMD EPYC 9R45).", "Our DFT code, r²SCAN DFPT Γ-point phonons, permittivity and Born charges with their ground state (20 atoms, 36 k-points, further k-points of its own for the field's response): 3.8 min on 16 vCPUs (AMD EPYC).", "pydefect, finite-size charge corrections, 15 runs: 2 to 4 s each on 4 vCPUs, summing to 38 s.", "Its runs, timed or not, include those on the perfect crystal, and any on an element, but not those behind its hull of competing phases."]}}